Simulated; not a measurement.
{"material": "amorphous Sn₂₉In₂₈Zr₂₅Ga₁₈ oxide", "nominal_atomic_percent": {"Ga": 6.5, "In": 10.11, "O": 63.9, "Sn": 10.47, "Zr": 9.03}, "how_its_cells_were_made": "The learned potential PET-MAD-S 1.6 cooled 6 melts of about 99 atoms (starting temperature 3700 to 4200 K) at 82 to 260 K/ps, with its pressure corrected to DFT's, to 45% of their starting temperature, and then to 300 K in a few ps. VASP, in r²SCAN+rVV10 without spin, then relaxed each glass's atoms and volume at 0 K. Springs kept the hot anions from pairing. So fast a quench leaves more disorder than a real glass has, and the composition may really crystallise or unmix.", "cell": "Number 6 of 6. One cell's values scatter about the glass's.", "atoms_in_the_cell": {"Ga": 6, "In": 10, "O": 62, "Sn": 10, "Zr": 9}, "structure": {"method": "A learned potential's quench, last relaxed in r²SCAN+rVV10 by our DFT code.", "cubic_cell_side_angstrom": 10.727, "positions_angstrom": {"Ga": [[10.32, 3.73, 10.15], [1.43, 4.32, 2.22], [8.14, 10.5, 0.94], [5.3, 10.1, 1.7], [8.78, 3.77, 3.75], [2.97, 1.66, 1.47]], "In": [[1.96, 6.56, 4.1], [8.17, 9.76, 3.8], [7.49, 3.43, 0.35], [5.72, 8.83, 9.66], [3.16, 3.11, 5.17], [2.94, 7.05, 0.49], [1.32, 9.89, 3.06], [5.94, 2.1, 2.81], [4.65, 4.51, 0.99], [10.12, 1.7, 1.87]], "O": [[5.6, 2.7, 0.76], [0.21, 1.97, 9.85], [1.72, 8.79, 6.73], [4.27, 0.8, 2.44], [7.77, 3.09, 2.45], [6.56, 1.98, 6.92], [6.9, 0.25, 2.48], [6.36, 6.76, 5.85], [6.82, 9.15, 0.75], [6.32, 4.56, 8.23], [8.7, 1.52, 7.92], [0.55, 9.69, 9.49], [4.43, 5.99, 2.5], [10.53, 7.19, 7.94], [7.57, 7.79, 8.99], [8.69, 0.77, 5.23], [7.69, 4.12, 5.21], [1.47, 6.17, 1.87], [9.96, 7.14, 0.23], [10.19, 2.61, 3.78], [2.62, 1.37, 10.43], [8.31, 7.91, 2.48], [1.94, 4.49, 4.0], [8.81, 8.11, 5.12], [0.35, 10.25, 5.12], [0.48, 6.38, 5.67], [2.14, 8.95, 1.23], [10.02, 3.47, 6.56], [8.57, 5.66, 7.0], [8.67, 3.94, 9.41], [4.98, 6.95, 8.22], [1.33, 0.93, 2.02], [3.78, 7.08, 5.02], [10.59, 3.79, 1.27], [4.23, 9.33, 6.67], [4.49, 10.19, 0.02], [4.44, 4.57, 6.18], [3.58, 5.24, 10.09], [4.84, 3.51, 3.82], [6.11, 10.46, 8.3], [8.8, 9.97, 9.98], [0.49, 8.03, 3.6], [2.53, 5.96, 7.57], [6.73, 5.38, 0.73], [5.36, 8.66, 2.93], [0.68, 1.04, 7.37], [6.81, 6.04, 3.51], [4.03, 2.86, 8.61], [1.72, 1.6, 4.92], [4.05, 1.27, 5.93], [9.49, 5.52, 3.51], [3.01, 9.75, 4.33], [4.96, 7.47, 0.37], [1.98, 3.51, 6.97], [2.87, 3.46, 1.55], [6.56, 9.85, 5.26], [2.99, 0.41, 8.17], [8.6, 1.54, 0.41], [9.56, 10.35, 2.28], [2.97, 8.3, 9.37], [9.32, 9.63, 7.45], [0.89, 4.36, 9.07]], "Sn": [[3.25, 7.78, 7.47], [8.18, 6.21, 5.01], [4.85, 1.23, 7.74], [0.64, 5.11, 7.21], [9.61, 8.22, 9.35], [10.53, 1.65, 5.53], [10.04, 0.45, 8.91], [6.88, 6.43, 7.78], [4.2, 4.84, 8.18], [4.79, 8.92, 4.8]], "Zr": [[5.12, 5.44, 4.43], [8.03, 3.45, 7.32], [10.04, 7.04, 2.19], [10.56, 8.39, 6.14], [7.61, 0.07, 6.83], [2.37, 10.69, 6.09], [2.45, 10.06, 10.27], [6.4, 7.11, 1.74], [1.92, 2.31, 8.64]]}}, "density": {"method": "The volume that VASP's r²SCAN+rVV10 gave after the learned potential's quench.", "known_error": "It was 4% from the measured density (root mean square) in 45 oxide glasses and dense films.", "g_per_cm3": 6.14}, "thermal_conductivity": {"method": "Calculated by the harmonic theory of Allen and Feldman, in r²SCAN+rVV10 without spin, by our plane-wave PAW DFT code. That relaxed the cell's atoms again at its volume, to 0.003 eV/Å, and found its force constants by perturbation theory, at 500 eV and Γ. They were interpolated to 4×4×4 wavevectors, with the long-ranged forces of the Born charges. A mode's diffusivity sums its couplings to the others by the heat flux, and we gave that sum's delta function a Gaussian's standard deviation of 1.1 meV, which is four spacings of the lower half of the modes. The modes have Bose–Einstein statistics, and the structure is frozen at every temperature. Anharmonicity, the long free paths of sound waves, any electrons' heat and a film's interfaces are left out.", "known_error": "It usually reads low, and it failed its check on films. For about 55 bulk oxide glasses at room temperature, it gave a median 0.8 of the measured value, and 0.65 to 1.1 for eight in ten. About a quarter of those were measured as diffusivities, which we multiplied by our own heat capacities. For 19 oxide and nitride films the median was 0.8 too, but that range was 0.5 to 1.6, and it predicted the changes between one laboratory's films no better than assuming none. In–Zn and In–Ga–Zn oxides read 0.45 to 0.75, and no oxide of Hf or Zr could be checked. Other temperatures are nearly unchecked, and the cold values can be much lower still, as Si₃N₄'s was at 100 K.", "at_300_k_w_per_m_k": 0.857, "along_x_y_and_z_at_300_k_w_per_m_k": [0.883, 0.874, 0.814], "by_temperature_w_per_m_k": {"100 K": 0.448, "150 K": 0.61, "200 K": 0.723, "250 K": 0.802, "300 K": 0.857, "400 K": 0.924, "500 K": 0.961, "600 K": 0.983}}, "dielectric_response": {"method": "Perturbation theory in r²SCAN+rVV10 by our DFT code, on a shifted 2×2×2 mesh, with the ions' part from the harmonic modes at Γ. One soft mode can dominate that part in a cell.", "known_error": "These weren't themselves checked against measurements. In 356 oxide cells both constants were a median 2% above those of a method in VASP, whose static constant erred by about 25% against measured oxides. That one was 1.6 to 1.8 times too high for five of nine films with much La or Zr, and only 0.4 to 0.6 of the four highest measured constants, those of Nb₂O₅, SrTa₂O₆, LaLuO₃ and a bismuth borate.", "electronic_dielectric_constant": 4.31, "static_dielectric_constant": 18.6, "mean_born_charges_e": {"Ga": 2.99, "In": 3.34, "O": -2.23, "Sn": 4.18, "Zr": 4.98}}, "notes_on_the_results": {"remarks": ["1 of the 6 melts showed Bragg peaks at first, and ended amorphous only when cooled again, faster."]}, "run_times": ["r²SCAN+rVV10 relaxation, perturbation theory with a field and Allen–Feldman sums in our DFT code (97 atoms): 569 s on 16 vCPUs (AMD EPYC)."]}